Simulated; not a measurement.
{"formula": "Nb14VGa", "space_group": "P4/mmm", "property": "magnetic moments under pressure", "method": {"name": "r²SCAN, from cells of slightly less and more volume with the shape and atoms relaxed, at 0 K", "program": "dft", "known_error": "In our tests of r²SCAN on three strongly magnetic metals, the net moment's fall with pressure was within 12% of the measured one in two of them, but three times too small in YFe₂, and in 29 crystals whose d ln m/d ln V was 1 or more, another meta-GGA found no magnetic order in half, and typically differed by a factor of two in the rest."}, "caution": "Some of these results are doubtful; see the notes after them.", "values": {"log_moment_slope_with_log_volume": 5.73, "hydrostatic_bulk_modulus_GPa": 165}, "structure": {"cell": {"a": 6.567, "c": 6.544}, "sites": [["Nb", "1a", 0, 0, 0], ["Nb", "1c", 0.5, 0.5, 0], ["Nb", "2e", 0, 0.5, 0.5], ["Nb", "2f", 0, 0.5, 0], ["Nb", "8r", 0.2466, 0.2466, 0.25], ["V", "1b", 0, 0, 0.5], ["Ga", "1d", 0.5, 0.5, 0.5]], "relaxed_in": "r²SCAN", "starting_structure": "a calculated one from the Alexandria database"}, "ground_state": {"method": "r²SCAN", "program": "dft", "energy_above_hull_meV_per_atom": 48, "magnetic_order": "antiferromagnetic"}, "notes_on_the_results": {"notes": ["Those differ slightly, which adds to the error of any difference between the runs, and can by itself fail a check.", "With 2% less and more volume (steps of 0.02 in ln V), and the shape and atoms relaxed, in the same magnetic order, the pressure changes by +3.42 and −3.19 GPa, which is a bulk modulus of 165 GPa. Each 1% of volume changes a by 0.34% and c by 0.32%.", "The integral of the spin density's size, which is 0.19 μB per atom, changes by −11.98% when squeezed and by +10.95% when stretched, so d ln m/d ln V is 5.73.", "The remaining notes are on the crystal's structure and ground state.", "Only some starts reach its moments, and DFT often gives such a metal moments that the real one lacks, so this one's may not be real."]}, "run_times": {"this_property": ["r²SCAN relaxation in a fixed cell, 4 runs (32 atoms, 192 k-points, spin-polarised): from 1.8 min (1 step) to 3.9 min (3 steps) on 16 vCPUs (Intel Xeon), summing to 10 min.", "r²SCAN relaxation in a fixed cell (32 atoms, 192 k-points, spin-polarised, 3 steps): 89 min on 16 vCPUs (Intel Xeon).", "Together these used 26 vCPU-hours."]}}